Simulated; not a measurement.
{"formula": "Ba8CuN2", "space_group": "C2/m", "property": "magnetic ground state among collinear orders", "method": {"name": "r²SCAN+rVV10", "program": "dft", "known_error": "On metals with no moment on V to Ni or in an f shell in our tests, it told rightly whether a magnet has a net moment or is an antiferromagnet in 4 of 7, gave moments to 7 of 18 that have no magnetic order, and made weak magnets' moments several times too large. Its competing phases and elements may have used any of our builds. Put on one zero, their energies agreed within 0.13 meV per atom in nine of ten, but about one magnetic run in fifty ended in another state."}, "notes": ["The polarisation is averaged over about 0.1 eV.", "r²SCAN+rVV10 can give a metal moments that are too large, or that the real one lacks, and can choose the wrong order."], "caution": "Some of these results are doubtful; see the notes after them.", "structure": {"cell": {"a": 14.382, "b": 10.768, "c": 7.206, "beta": 90.02}, "sites": [["Ba", "4i", 0.1784, 0, 0.2972], ["Ba", "4i", 0.3607, 0, 0.7404], ["Ba", "8j", 0.1153, 0.1909, 0.7545], ["Cu", "2a", 0, 0, 0], ["N", "4i", 0.1964, 0, 0.6413]], "relaxed_in": "r²SCAN+rVV10", "starting_structure": "a calculated one from the Alexandria database"}, "values": {"magnetic_order": "ferromagnetic", "kind_of_order_is_decided_in_this_method": false, "net_moment_μB_per_formula_unit": 0.62, "magnetisation_T": 0.013, "spin_polarisation_at_fermi_level_percent": 22, "list_of_orders": [{"order": "parallel spins", "energy_meV_per_magnetic_atom": 0}, {"order": "no moments", "energy_meV_per_magnetic_atom": 147}]}, "ground_state": {"method": "r²SCAN+rVV10", "program": "dft", "energy_above_hull_meV_per_atom": 65}, "notes_on_the_results": {"notes": ["By their coarse meshes of k-points, the list's energies can be several meV off.", "The magnetic order is undecided, since no order with opposed spins was tried. The values are for parallel spins. The moment lies between the atoms.", "This is the lowest state found from two collinear starts. The list's distances and energies, per Cu, are from rougher runs with fewer k-points, on the structure relaxed from parallel spins. With the two compared states relaxed and with the full k-points, the best other state lies 113 meV per Cu higher. Most of the moment lies outside the spheres of the atoms that count as magnetic, so these energies aren't couplings between those atoms' spins."]}}